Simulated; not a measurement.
{"formula": "Ca3NiAl3Ge2", "space_group": "P-62m", "property": "electric field gradients and quadrupole couplings", "method": {"name": "r²SCAN", "program": "our DFT code", "known_error": "In our tests on 74 crystals, 83 quadrupole couplings of various elements lay typically 10% from the measured ones, and within 25% four times in five, though small ones can be far off."}, "notes": ["The gradients are for atoms at rest. Vzz is the tensor's principal value of largest size. A coupling is the size of eQVzz/h, for the isotope's tabulated quadrupole moment Q (Stone, IAEA, INDC(NDS)-0833, 2021).", "The gradient at Ni is less sure than the known error says. In our repeats of gradients over 0.3 × 10²¹ V/m² that passed our other checks, our DFT code's and VASP's sizes differed by over a quarter at 17 of 48 sites of Ni and 12 of 44 of Ir, against 4% of all others."], "caution": "Some of these results are doubtful; see the notes after them.", "values": {"sites": {"Ca": {"Vzz_1e21_V_per_m2": -0.77, "asymmetry": 0.3, "isotope": "43Ca", "quadrupole_coupling_size_MHz": 0.76, "highest_NQR_line_MHz": 0.161}, "Ni": {"Vzz_1e21_V_per_m2": 3.23, "asymmetry": 0.0, "isotope": "61Ni", "quadrupole_coupling_size_MHz": 12.7, "highest_NQR_line_MHz": 6.33}, "Al": {"Vzz_1e21_V_per_m2": -1.77, "asymmetry": 0.27, "Vzz_axis": "along c", "isotope": "27Al", "quadrupole_coupling_size_MHz": 6.29, "highest_NQR_line_MHz": 1.86}, "Ge": {"Vzz_1e21_V_per_m2": -14.9, "asymmetry": 0.0, "isotope": "73Ge", "quadrupole_coupling_size_MHz": 70.4, "highest_NQR_line_MHz": 11.7}}}, "structure": {"cell": {"a": 6.918, "c": 4.308}, "sites": [["Ca", "3f", 0.4165, 0, 0], ["Ni", "1a", 0, 0, 0], ["Al", "3g", 0.7723, 0, 0.5], ["Ge", "2d", "1/3", "2/3", 0.5]], "relaxed_in": "r²SCAN", "starting_structure": "a calculated one from the Alexandria database"}, "ground_state": {"method": "r²SCAN", "program": "our DFT code", "energy_above_hull_meV_per_atom": 66, "magnetic_order": "none"}, "notes_on_the_results": {"notes": ["By Löwdin's projections, Al's p orbital along the axis of Vzz holds 0.94 electrons, and the two across it 0.69 each on average. These counts move charge from anions to cations, so they compare only between sites with like neighbours, and to about 0.03 electron. In our tests such counts followed large changes of a gradient, but not always those of about 10%.", "At Ca, Ni and Ge, a coarser mesh of k-points may change the gradient by up to a quarter, or by 0.04 × 10²¹ V/m² where it is small."]}, "run_times": {"this_property": ["Our DFT code, r²SCAN single point with electric field gradients (9 atoms, 2,736 k-points): 18 s on 16 vCPUs (AMD EPYC).", "Our DFT code, r²SCAN single point with electric field gradients (9 atoms, 1,215 k-points): 25 s on 4 vCPUs (AMD EPYC).", "Our DFT code, r²SCAN single point (9 atoms, 588 k-points): 26 s on 4 vCPUs (AMD EPYC).", "Together these used 8.2 vCPU-minutes."]}}